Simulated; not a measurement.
{"formula": "Ca2LaNbO6", "space_group": "R3", "property": "electric field gradients and quadrupole couplings", "method": {"name": "r²SCAN", "program": "dft", "known_error": "In our tests on 74 crystals, 83 quadrupole couplings of various elements lay typically 10% from the measured ones, and within 25% four times in five, though small ones can be far off."}, "notes": ["The gradients are for atoms at rest. Vzz is the tensor's principal value of largest size. A coupling is the size of eQVzz/h, for the isotope's tabulated quadrupole moment Q (Stone, IAEA, INDC(NDS)-0833, 2021). A site's number counts its element's sites in the structure's order.", "The remaining notes are on the crystal's structure and ground state.", "The crystal lies 60 meV per atom above another structure of this formula, one built by analogy with a form of Ca₂NdNbO₆, in space group Pc.", "In a wide-gap oxide of Ti, V, Nb, Ta, Mo or W, the gap in r²SCAN is typically 0 to 15% below the measured edge of absorption, by our tests."], "caution": "Some of these results are doubtful; see the notes after them.", "structure": {"cell": {"a": 5.771, "c": 14.967}, "sites": [["Ca", "3a", 0, 0, 0], ["Ca", "3a", 0, 0, 0.4956], ["La", "3a", 0, 0, 0.2241], ["Nb", "3a", 0, 0, 0.71], ["O", "9b", 0.0163, 0.3926, 0.4383], ["O", "9b", 0.066, 0.6712, 0.2839]], "relaxed_in": "r²SCAN", "starting_structure": "a calculated one from the Alexandria database"}, "values": {"sites": {"Ca1": {"Vzz_1e21_V_per_m2": 3.64, "asymmetry": 0.0, "isotope": "43Ca", "quadrupole_coupling_size_MHz": 3.6, "highest_NQR_line_MHz": 0.771}, "Ca2": {"Vzz_1e21_V_per_m2": 0.47, "asymmetry": 0.0, "isotope": "43Ca", "quadrupole_coupling_size_MHz": 0.459, "highest_NQR_line_MHz": 0.098}, "La": {"Vzz_1e21_V_per_m2": 12.7, "asymmetry": 0.0, "isotope": "139La", "quadrupole_coupling_size_MHz": 63.4, "highest_NQR_line_MHz": 13.6}, "Nb": {"Vzz_1e21_V_per_m2": 3.02, "asymmetry": 0.0, "Vzz_axis": "along c", "isotope": "93Nb", "quadrupole_coupling_size_MHz": 23.3, "highest_NQR_line_MHz": 3.89}, "O1": {"Vzz_1e21_V_per_m2": -0.92, "asymmetry": 0.31, "isotope": "17O", "quadrupole_coupling_size_MHz": 0.57, "highest_NQR_line_MHz": 0.168}, "O2": {"Vzz_1e21_V_per_m2": -1.9, "asymmetry": 0.91, "isotope": "17O", "quadrupole_coupling_size_MHz": 1.18, "highest_NQR_line_MHz": 0.316}}}, "ground_state": {"method": "r²SCAN", "program": "dft", "energy_above_hull_meV_per_atom": 60, "magnetic_order": "none"}, "notes_on_the_results": {"notes": ["By Löwdin's projections, Nb's d orbitals hold 3.04 electrons, and dxy + dx²−y² − (dxz + dyz)/2 − dz² is +0.01, with z along the axis of Vzz. These counts move charge from anions to cations, so they compare only between sites with like neighbours, and to about 0.03 electron. A positive imbalance makes Vzz more positive, but uneven p orbitals, which aren't counted, often outweigh it.", "Where the asymmetry is near 1, Vzz's sign and axis say little."]}, "run_times": {"this_property": ["r²SCAN single point with electric field gradients (10 atoms, 320 k-points): 12 s on 4 vCPUs (AMD EPYC).", "r²SCAN single point (10 atoms, 320 k-points): 18 s on 4 vCPUs (AMD EPYC).", "Together these used 2.0 vCPU-minutes."]}}